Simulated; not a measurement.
{"formula": "C11H12N2O2", "space_group": "P-1", "property": "refractive index and optical absorption", "method": {"name": "r²SCAN+rVV10 by independent particles, moved to HSE06's gap, without excitons, local fields, phonons or spin–orbit coupling", "program": "dft", "known_error": "In our tests on three crystals of molecules or rare-gas atoms the refractive index was 6 to 9% too high, partly because their relaxed cells are denser than the measured ones."}, "notes": ["Local fields, which are strong in a molecule or a molecular ion, would lower the index most along its bonds, and can halve the birefringence, though they hardly changed a carbonate's.", "The onsets rest on HSE06's gap, which is too narrow in such crystals, and leave out excitons, which lower a real edge and so take back much of that error, or reverse it. In our two tests, that gap lay 0.3 and 0.4 eV above the measured edge of absorption.", "Coordinates of k are in the reciprocal axes of the conventional cell.", "The remaining notes are on the crystal's structure and ground state.", "In a crystal of molecules, the gap in r²SCAN+rVV10 was typically 35 to 45% narrower than by G₀W₀ in our tests."], "values": {"refractive_index_at_long_wavelengths": 1.76, "electronic_permittivity": 3.11, "refractive_index_at_589_nm": 1.82, "refractive_index_at_589_nm_by_polarisation": {"at 37° from a": 1.62, "at 30° from c": 1.83, "at 43° from b": 1.98}, "birefringence_at_long_wavelengths": 0.319, "birefringence_at_589_nm": 0.36, "abbe_number": 18, "onset_of_direct_absorption_at_1_per_μm_eV": 3.97, "onset_above_band_gap_eV": 0.0, "onset_of_direct_absorption_at_10_per_μm_eV": 3.99, "direct_absorption_at_589_nm_per_μm": 0, "efficiency_of_an_ideal_solar_cell_0.5_μm_thick_by_direct_absorption_percent": 0.0}, "structure": {"cell": {"a": 7.201, "b": 8.848, "c": 8.883, "alpha": 118.81, "beta": 99.17, "gamma": 93}, "sites": [["C", "2i", 0.1706, 0.3733, 0.3779], ["C", "2i", 0.2229, 0.5278, 0.9339], ["C", "2i", 0.2405, 0.5439, 0.4225], ["C", "2i", 0.2339, 0.7225, 0.0266], ["C", "2i", 0.2337, 0.8106, 0.9322], ["C", "2i", 0.2404, 0.0776, 0.9028], ["C", "2i", 0.2463, 0.8191, 0.2072], ["C", "2i", 0.2488, 0.9912, 0.0128], ["C", "2i", 0.2621, 0.0007, 0.2961], ["C", "2i", 0.2657, 0.0826, 0.1956], ["C", "2i", 0.2735, 0.0972, 0.4908], ["H", "2i", 0.0486, 0.3251, 0.4074], ["H", "2i", 0.1061, 0.4644, 0.8183], ["H", "2i", 0.1355, 0.1342, 0.5213], ["H", "2i", 0.1461, 0.1767, 0.9409], ["H", "2i", 0.1871, 0.9799, 0.7652], ["H", "2i", 0.2032, 0.476, 0.0205], ["H", "2i", 0.2254, 0.7382, 0.7917], ["H", "2i", 0.2443, 0.7542, 0.2839], ["H", "2i", 0.3136, 0.0134, 0.545], ["H", "2i", 0.3537, 0.4892, 0.8869], ["H", "2i", 0.3806, 0.141, 0.9149], ["H", "2i", 0.3764, 0.2165, 0.5581], ["O", "2i", 0.195, 0.6887, 0.5009], ["O", "2i", 0.4022, 0.5224, 0.3453], ["N", "2i", 0.2859, 0.2699, 0.2817], ["N", "2i", 0.4262, 0.3516, 0.2597]], "relaxed_in": "r²SCAN+rVV10", "starting_structure": "a measured one from the Crystallography Open Database"}, "ground_state": {"method": "r²SCAN+rVV10", "program": "dft", "energy_above_hull_meV_per_atom": 264, "magnetic_order": "none"}, "notes_on_the_results": {"notes": ["Every transition is moved up by 0.85 eV, which makes the least direct gap 3.97 eV, as in HSE06. That is also its band gap.", "The transition across r²SCAN+rVV10's least direct gap, at a point near k = (−0.22, 0.37, 0.03), is weak: its Kane energy 2|p|²/m is 0.02 eV, as a mean over polarisations. The first transition at that point whose mean Kane energy is 1 eV or more lies 1.80 eV higher. But absorption is strong just above that gap, so the transition across the least direct gap doesn't describe the edge.", "The polarisations' onsets lie close together: their spread, from where one reaches 1 per μm to where all do, is 0.02 eV.", "Up to 11 eV, the mean ε₂, smoothed by 0.1 eV, has 5 peaks, of which the lowest in energy and the most prominent are 3.2 at 4.1 eV, 2.2 at 4.6 eV, 5.9 at 6.1 eV and 1.7 at 7.3 eV.", "The remaining notes are on the crystal's structure and ground state.", "Its volume ends 6% smaller than in the measured structure from which it began. The calculation leaves out thermal and zero-point expansion."]}, "run_times": {"this_property": ["HSE06 single point with band energies (54 atoms, 12 k-points, bands at 11 k-points): 49 s on 16 vCPUs (Intel Xeon).", "r²SCAN+rVV10 single point with independent-particle optics (54 atoms, 36 k-points, 201 bands, k·p interpolation between the k-points): 65 s on 16 vCPUs (Intel Xeon).", "r²SCAN+rVV10 single point with independent-particle optics (54 atoms, 36 k-points, 1 k-point for the optics, 74 empty bands): 19 s on 16 vCPUs (Intel Xeon).", "Together these used 35 vCPU-minutes."]}}